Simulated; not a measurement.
{"formula": "Li2SrNpBr8", "space_group": "P-1", "property": "band gap", "method": {"name": "HSE06, without phonons or spin–orbit coupling", "program": "dft", "known_error": "We have no test on such magnets, and in our tests on four magnetic dioxides of actinides HSE06 missed the measured gap by 0.3 eV on average."}, "notes": ["The least direct gap is taken within one spin.", "Spin–orbit coupling, which is left out, splits a partly filled f shell, and may change this gap markedly.", "Coordinates of k are in the reciprocal axes of the conventional cell.", "The remaining notes are on the crystal's structure and ground state.", "A partly filled 5f shell has several states in r²SCAN, and a calculation can end in one that is up to 0.1 eV per atom above the lowest, with another gap and another ranking of the magnetic orders.", "The ground state's moments on neptunium are the spins alone, without the orbital moments that spin–orbit coupling brings. The real moments on neptunium, and their order, may be quite different, or they may vanish.", "r²SCAN puts the filled 5f levels of neptunium too high and the empty ones too low, so the real gap may be much wider than r²SCAN's, as it was by 1.5 to 2 eV in our tests of three dioxides.", "r²SCAN+rVV10 can choose the wrong magnetic order, or give one to a crystal that really has none."], "caution": "The crystal's structure or ground state is in some doubt; see the notes after the results.", "structure": {"cell": {"a": 6.744, "b": 6.924, "c": 8.801, "alpha": 71.39, "beta": 89.98, "gamma": 78.92}, "sites": [["Li", "2i", 0.4634, 0.3502, 0.176], ["Sr", "1a", 0, 0, 0], ["Np", "1b", 0, 0, 0.5], ["Br", "2i", 0.0975, 0.268, 0.2045], ["Br", "2i", 0.1267, 0.2333, 0.6681], ["Br", "2i", 0.3767, 0.7532, 0.5413], ["Br", "2i", 0.4164, 0.7361, 0.0663]], "relaxed_in": "r²SCAN+rVV10", "starting_structure": "a calculated one from the Alexandria database"}, "values": {"band_gap_eV": 2.86, "gap_type": "between opposite spins", "valence_top_at": "Γ", "conduction_bottom_at": "zone-boundary point k = (0, 0.5, 0.5)", "least_direct_gap_eV": 2.91, "least_direct_gap_at": "zone-boundary point k = (0, 0, 0.5)", "band_gap_with_spin_orbit_eV": null}, "ground_state": {"method": "r²SCAN+rVV10", "program": "dft", "energy_above_hull_meV_per_atom": 53, "band_gap_eV": 1.6, "band_gap_with_spin_orbit_eV": 1.51, "magnetic_order": "ferromagnetic", "kind_of_order_is_decided_in_this_method": false}, "notes_on_the_results": {"notes": ["The valence top is in the minority spin, and the conduction bottom in the other.", "HSE06 with spin–orbit coupling isn't set up here for magnets. The change that the coupling makes in r²SCAN+rVV10 would leave a gap of 2.77 eV, but what it does to this partly filled shell there needn't hold in HSE06.", "The remaining notes are on the crystal's structure and ground state.", "The magnetic order is undecided, since the lowest states are too close to rank with confidence."]}, "run_times": {"this_property": ["HSE06 single point with band energies, 2 runs (12 atoms, 18 k-points, bands at 8 k-points, spin-polarised): 4.6 to 7.6 min each on 16 vCPUs (Intel Xeon).", "PBEsol+U single point, 2 runs (12 atoms, 12 k-points, spin-polarised): 19 s to 2.8 min each on 4 vCPUs (Intel Xeon).", "PBEsol+U search for the lowest filling of the orbitals (12 atoms, 12 k-points, spin-polarised, light settings): 2.3 min on 4 vCPUs (Intel Xeon).", "Together these used 3.6 vCPU-hours."]}}